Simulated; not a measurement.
{"series": "A metal's adatom takes a ligand from the terrace and desorbs (the metal and its face: Pd on Pd(111); the element that it takes: Br; its other ligands, which are O atoms: 0; the atoms of that element on the cell's terrace: 1)", "what_changes": "the atoms of that element that it already has", "about": "These values are gathered from the members' own records, and the series may have further members that aren't given here. A pair of members is compared in the methods that have both. The methods disagree on it if two put it in opposite orders, each by more than any stated margin, and it's otherwise too close to tell if one is within that margin. Signs are counted likewise. A percentage is null where the mean size is within the margin. Agreement between methods doesn't show that they're right.", "quantities": [{"quantity": "the barrier to the ligand's uptake, from the lowest earlier minimum, in eV", "methods_and_checks": ["Plane-wave PAW DFT on slabs in the DFT code, with no zero-point terms. A learned potential proposed the structures, r²SCAN+rVV10 converged them, and any other method is a single point on those. This sort of step hasn't been checked against measurements. In a related check of 14 measured bonds of H, O, Cl and I atoms to metals, r²SCAN+rVV10 overbound by a mean 12% (28% in the four with a halogen), where RPBE erred by 5%. The methods' agreement is therefore also counted without them. Each member's path starts from just one arrangement. So a difference of several tenths of an eV, or as much as a barrier itself, may only reflect the side from which the ligand comes, or a missed path."], "members": [{"member": "0", "note": "Its own record lists a doubt. The barrier counts from before a move of 3.1 Å to the path's start, whose own saddle wasn't located. ", "r²SCAN+rVV10": 0.14, "rev-vdW-DF2": 0.14, "RPBE": 0.15}, {"member": "1", "note": "Its own record lists a doubt. Its saddle is very loose, or another motion's. The barrier's saddle is that of the approach across the terrace, with the new bond's atoms still 3.7 Å apart. The barrier counts from before a move of 1.1 Å to the path's start, whose own saddle wasn't located. Its path ends 0.22 eV above the lowest adsorbed product found. ", "r²SCAN+rVV10": 0.04, "rev-vdW-DF2": 0.09, "RPBE": 0.12}], "agreement": {"margin": 0.03, "rev-vdW-DF2 against r²SCAN+rVV10": {"on_each_member's_sign": {"agree": 2, "disagree": 0}, "on_each_pair's_order": {"agree": 1, "disagree": 0}, "mean_difference": 0.025, "mean_absolute_difference_as_percent_of_the_mean_size": 27.8, "mean_absolute_difference_in_changes_between_members_as_percent_of_their_mean_size": 50.0}, "RPBE against r²SCAN+rVV10": {"on_each_member's_sign": {"agree": 2, "disagree": 0}, "on_each_pair's_order": {"agree": 0, "disagree": 0, "too_close_to_tell": 1}, "mean_difference": 0.045, "mean_absolute_difference_as_percent_of_the_mean_size": 50.0, "mean_absolute_difference_in_changes_between_members_as_percent_of_their_mean_size": 70.0}}}, {"quantity": "the reaction energy of the ligand's uptake, to the lowest adsorbed product found, in eV", "methods_and_checks": ["Plane-wave PAW DFT on slabs in the DFT code, with no zero-point terms. A learned potential proposed the structures, r²SCAN+rVV10 converged them, and any other method is a single point on those. This sort of step hasn't been checked against measurements. In a related check of 14 measured bonds of H, O, Cl and I atoms to metals, r²SCAN+rVV10 overbound by a mean 12% (28% in the four with a halogen), where RPBE erred by 5%. The methods' agreement is therefore also counted without them."], "members": [{"member": "0", "note": "Its own record lists a doubt.", "r²SCAN+rVV10": 0.01, "rev-vdW-DF2": 0.02, "RPBE": 0.03}, {"member": "1", "note": "Its own record lists a doubt.", "r²SCAN+rVV10": -0.34, "rev-vdW-DF2": -0.23, "RPBE": -0.14}], "agreement": {"margin": 0.03, "rev-vdW-DF2 against r²SCAN+rVV10": {"on_each_member's_sign": {"agree": 1, "disagree": 0, "too_close_to_tell": 1}, "on_each_pair's_order": {"agree": 1, "disagree": 0}, "mean_difference": 0.06, "mean_absolute_difference_as_percent_of_the_mean_size": 34.3, "mean_absolute_difference_in_changes_between_members_as_percent_of_their_mean_size": 28.6}, "RPBE against r²SCAN+rVV10": {"on_each_member's_sign": {"agree": 1, "disagree": 0, "too_close_to_tell": 1}, "on_each_pair's_order": {"agree": 1, "disagree": 0}, "mean_difference": 0.11, "mean_absolute_difference_as_percent_of_the_mean_size": 62.9, "mean_absolute_difference_in_changes_between_members_as_percent_of_their_mean_size": 51.4}}}, {"quantity": "the desorption energy of the lowest adsorbed product found, in eV", "methods_and_checks": ["Plane-wave PAW DFT on slabs in the DFT code, with no zero-point terms. A learned potential proposed the structures, r²SCAN+rVV10 converged them, and any other method is a single point on those. This sort of step hasn't been checked against measurements. In a related check of 14 measured bonds of H, O, Cl and I atoms to metals, r²SCAN+rVV10 overbound by a mean 12% (28% in the four with a halogen), where RPBE erred by 5%. The methods' agreement is therefore also counted without them."], "members": [{"member": "0", "note": "Its own record lists a doubt.", "r²SCAN+rVV10": 3.6, "rev-vdW-DF2": 3.31, "RPBE": 2.04}, {"member": "1", "note": "Its own record lists a doubt.", "r²SCAN+rVV10": 4.64, "rev-vdW-DF2": 4.06, "RPBE": 2.43}], "agreement": {"margin": 0.03, "all methods but RPBE": {"on_each_member's_sign": {"agree": 2, "disagree": 0}, "on_each_pair's_order": {"agree": 1, "disagree": 0}}, "all methods": {"on_each_member's_sign": {"agree": 2, "disagree": 0}, "on_each_pair's_order": {"agree": 1, "disagree": 0}}, "rev-vdW-DF2 against r²SCAN+rVV10": {"on_each_member's_sign": {"agree": 2, "disagree": 0}, "on_each_pair's_order": {"agree": 1, "disagree": 0}, "mean_difference": -0.435, "mean_absolute_difference_as_percent_of_the_mean_size": 10.6, "mean_absolute_difference_in_changes_between_members_as_percent_of_their_mean_size": 27.9}, "RPBE against r²SCAN+rVV10": {"on_each_member's_sign": {"agree": 2, "disagree": 0}, "on_each_pair's_order": {"agree": 1, "disagree": 0}, "mean_difference": -1.88, "mean_absolute_difference_as_percent_of_the_mean_size": 45.8, "mean_absolute_difference_in_changes_between_members_as_percent_of_their_mean_size": 62.5}}}, {"quantity": "the reaction energy, to the product in the gas, in eV", "methods_and_checks": ["Plane-wave PAW DFT on slabs in the DFT code, with no zero-point terms. A learned potential proposed the structures, r²SCAN+rVV10 converged them, and any other method is a single point on those. This sort of step hasn't been checked against measurements. In a related check of 14 measured bonds of H, O, Cl and I atoms to metals, r²SCAN+rVV10 overbound by a mean 12% (28% in the four with a halogen), where RPBE erred by 5%. The methods' agreement is therefore also counted without them."], "members": [{"member": "0", "note": "Its own record lists a doubt.", "r²SCAN+rVV10": 3.61, "rev-vdW-DF2": 3.33, "RPBE": 2.07}, {"member": "1", "note": "Its own record lists a doubt.", "r²SCAN+rVV10": 4.31, "rev-vdW-DF2": 3.83, "RPBE": 2.29}], "agreement": {"margin": 0.03, "all methods but RPBE": {"on_each_member's_sign": {"agree": 2, "disagree": 0}, "on_each_pair's_order": {"agree": 1, "disagree": 0}}, "all methods": {"on_each_member's_sign": {"agree": 2, "disagree": 0}, "on_each_pair's_order": {"agree": 1, "disagree": 0}}, "rev-vdW-DF2 against r²SCAN+rVV10": {"on_each_member's_sign": {"agree": 2, "disagree": 0}, "on_each_pair's_order": {"agree": 1, "disagree": 0}, "mean_difference": -0.38, "mean_absolute_difference_as_percent_of_the_mean_size": 9.6, "mean_absolute_difference_in_changes_between_members_as_percent_of_their_mean_size": 28.6}, "RPBE against r²SCAN+rVV10": {"on_each_member's_sign": {"agree": 2, "disagree": 0}, "on_each_pair's_order": {"agree": 1, "disagree": 0}, "mean_difference": -1.78, "mean_absolute_difference_as_percent_of_the_mean_size": 44.9, "mean_absolute_difference_in_changes_between_members_as_percent_of_their_mean_size": 68.6}}}]}